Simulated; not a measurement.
{"formula": "RbAgBiF5", "space_group": "C2/c", "property": "spin–orbit splittings at the band edges", "method": {"name": "r²SCAN with spin–orbit coupling", "program": "dft", "known_error": "In our tests on 11 semiconductors with no atom heavier than tellurium, r²SCAN's split-off energies were typically 5% under the measured ones (in Carrier and Wei, arXiv:cond-mat/0403409), while its gaps are usually too narrow, and its spin splittings have had only one test against measurement (Sakano et al., arXiv:1205.3005)."}, "notes": ["The bands, and so the gap, were made self-consistent with spin–orbit coupling, with no atom moved.", "The crystal has an inversion, which with time reversal keeps every level twofold, so no band's spins are split.", "Coordinates of k are in the reciprocal axes of the conventional cell.", "The remaining notes are on the crystal's structure and ground state.", "r²SCAN puts Cu's and Ag's filled d levels too high, so such a compound's gap is typically 1 to 2 eV too narrow, and can close.", "With spin–orbit coupling a gap in r²SCAN is usually too narrow, so it needn't be nearer the real one than the gap without."], "structure": {"cell": {"a": 7.11, "b": 11.017, "c": 8.31, "beta": 103.07}, "sites": [["Rb", "4e", 0, 0.3483, 0.25], ["Ag", "4e", 0, 0.664, 0.25], ["Bi", "4a", 0, 0, 0], ["F", "4e", 0, 0.0879, 0.25], ["F", "8f", 0.1088, 0.1808, 0.6044], ["F", "8f", 0.1883, 0.4431, 0.9672]], "relaxed_in": "r²SCAN", "starting_structure": "a calculated one from the Alexandria database"}, "values": {"r²SCAN_gap_without_the_coupling_eV": 3.37, "r²SCAN_gap_with_the_coupling_eV": 3.01, "valence_top_at": "zone-boundary point k = (0, 1, 0)", "conduction_bottom_at": "zone-boundary point k = (0.5, 0.5, 0)", "valence_spin_splitting_meV": 0, "valence_spin_splitting_coefficient_α_eV_Å": 0, "conduction_spin_splitting_meV": 0, "conduction_spin_splitting_coefficient_α_eV_Å": 0}, "ground_state": {"method": "r²SCAN", "program": "dft", "energy_above_hull_meV_per_atom": 92, "magnetic_order": "none"}, "notes_on_the_results": {"notes": ["Without the coupling, neither edge is a threefold level that lies clear of the other bands, so no split-off energy is given."]}, "run_times": {"this_property": ["r²SCAN+SOC single point with band energies (16 atoms, 30 k-points, with a search for the band edges over many further k-points): 24 s on 16 vCPUs (Intel Xeon)."]}}